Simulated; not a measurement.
{"formula": "VSi2", "space_group": "P6_222", "property": "shifts of the vibrations at Γ with pressure", "method": {"name": "harmonic modes at Γ, from force constants by displacements in r²SCAN, in cells with 2% less and more volume, with the shape and atoms relaxed, in the same magnetic order", "program": "The DFT code, with our own scripts for the modes and their slopes", "known_error": "In our only test on a metal, Sb, the slope was nearly twice the measured one, while in 14 insulators without moments, half of 62 measured slopes, all under 10 cm⁻¹ per GPa, were met within 0.4."}, "notes": ["A Grüneisen parameter is −d ln ν/d ln V, and a slope is that times the frequency over the bulk modulus, both at zero pressure and 0 K.", "In our tests, two codes' Grüneisen parameters differed by up to 0.15 for lines above 170 cm⁻¹, and mostly by up to 0.4 for those from 90 to 150, and none under 90 was compared. For a line near 90 cm⁻¹ that pressure softens fast, they were −5.9 and −4.4.", "The k-points can move a metal's low modes far: in our tests a denser mesh raised one by half in one metal, and made a large imaginary one real in another."], "caution": "Some of these results are doubtful; see the notes after them.", "values": {"highest_mode_slope_cm-1_per_GPa": 3.3, "highest_mode_gruneisen_parameter": 1.43, "least_gruneisen_parameter_of_modes_from_50_cm-1": -0.2, "modes": [{"frequency_cm-1": 158, "symmetry": "B2", "allowed_in": "neither Raman nor infrared", "gruneisen_parameter": -0.2, "slope_cm-1_per_GPa": -0.2, "kinetic_energy_and_motion": "Si 58%, V 42%"}, {"frequency_cm-1": 237, "symmetry": "E1", "allowed_in": "Raman and infrared", "gruneisen_parameter": 1.12, "slope_cm-1_per_GPa": 1.4, "kinetic_energy_and_motion": "Si 68%, V 32%"}, {"frequency_cm-1": 257, "symmetry": "E2", "allowed_in": "Raman", "gruneisen_parameter": 1.46, "slope_cm-1_per_GPa": 2.0, "kinetic_energy_and_motion": "V 60%, Si 40%"}, {"frequency_cm-1": 268, "symmetry": "E1", "allowed_in": "Raman and infrared", "gruneisen_parameter": 1.35, "slope_cm-1_per_GPa": 1.9, "kinetic_energy_and_motion": "Si 75%, V 25%"}, {"frequency_cm-1": 285, "symmetry": "A2", "allowed_in": "infrared", "gruneisen_parameter": 1.81, "slope_cm-1_per_GPa": 2.8, "kinetic_energy_and_motion": "Si 81%, V 19%; stretches Si–Si and V–Si"}, {"frequency_cm-1": 295, "symmetry": "B1", "allowed_in": "neither Raman nor infrared", "gruneisen_parameter": 1.6, "slope_cm-1_per_GPa": 2.5, "kinetic_energy_and_motion": "Si 98%"}, {"frequency_cm-1": 298, "symmetry": "B2", "allowed_in": "neither Raman nor infrared", "gruneisen_parameter": 2.16, "slope_cm-1_per_GPa": 3.4, "kinetic_energy_and_motion": "V 58%, Si 42%; stretches V–Si"}, {"frequency_cm-1": 312, "symmetry": "E1", "allowed_in": "Raman and infrared", "gruneisen_parameter": 1.88, "slope_cm-1_per_GPa": 3.1, "kinetic_energy_and_motion": "V 59%, Si 41%; stretches V–Si"}, {"frequency_cm-1": 318, "symmetry": "B1", "allowed_in": "neither Raman nor infrared", "gruneisen_parameter": 1.56, "slope_cm-1_per_GPa": 2.6, "kinetic_energy_and_motion": "V 83%, Si 17%"}, {"frequency_cm-1": 340, "symmetry": "E2", "allowed_in": "Raman", "gruneisen_parameter": 1.88, "slope_cm-1_per_GPa": 3.4, "kinetic_energy_and_motion": "Si 79%, V 21%"}, {"frequency_cm-1": 380, "symmetry": "A1", "allowed_in": "Raman", "gruneisen_parameter": 1.5, "slope_cm-1_per_GPa": 3.0, "kinetic_energy_and_motion": "Si 100%; stretches Si–Si and V–Si"}, {"frequency_cm-1": 382, "symmetry": "E1", "allowed_in": "Raman and infrared", "gruneisen_parameter": 1.68, "slope_cm-1_per_GPa": 3.4, "kinetic_energy_and_motion": "Si 63%, V 37%; stretches V–Si"}, {"frequency_cm-1": 393, "symmetry": "E2", "allowed_in": "Raman", "gruneisen_parameter": 1.72, "slope_cm-1_per_GPa": 3.6, "kinetic_energy_and_motion": "Si 81%, V 19%; stretches V–Si and Si–Si"}, {"frequency_cm-1": 414, "symmetry": "A2", "allowed_in": "infrared", "gruneisen_parameter": 1.67, "slope_cm-1_per_GPa": 3.7, "kinetic_energy_and_motion": "Si 67%, V 33%; stretches V–Si"}, {"frequency_cm-1": 421, "symmetry": "B1", "allowed_in": "neither Raman nor infrared", "gruneisen_parameter": 1.66, "slope_cm-1_per_GPa": 3.7, "kinetic_energy_and_motion": "Si 85%; stretches Si–Si and V–Si"}, {"frequency_cm-1": 432, "symmetry": "E2", "allowed_in": "Raman", "gruneisen_parameter": 1.43, "slope_cm-1_per_GPa": 3.3, "kinetic_energy_and_motion": "Si 100%; stretches Si–Si"}], "bulk_modulus_GPa": 187, "percent_change_of_axes_for_1_percent_of_volume": {"a": 0.36, "c": 0.28}}, "measured": ["Measured: bulk modulus 167.2 GPa (single crystal, Hill average of measured single-crystal elastic constants)."], "structure": {"cell": {"a": 4.53, "c": 6.325}, "sites": [["V", "3c", 0.5, 0, 0], ["Si", "6i", 0.1626, 0.3252, 0]], "relaxed_in": "r²SCAN", "starting_structure": "a calculated one from the Materials Project"}, "ground_state": {"method": "r²SCAN", "program": "dft", "energy_above_hull_meV_per_atom": 0, "magnetic_order": "ferromagnetic", "kind_of_order_is_decided_in_this_method": false}, "notes_on_the_results": {"notes": ["If it's really a metal, free electrons largely hide the infrared lines.", "A separate calculation of its harmonic spectrum, by frozen waves, found no imaginary mode at its own wavevectors.", "The remaining notes are on the crystal's structure and ground state.", "The magnetic order is undecided, since the lowest states are too close to rank with confidence. DFT often gives a metal weak moments that the real one lacks, so this one's may not be real."]}, "run_times": {"this_property": ["r²SCAN relaxation in a fixed cell, 7 runs (9 atoms, 968 k-points, spin-polarised, 3 steps): 18 to 28 s each on 16 vCPUs (AMD EPYC), summing to 2.6 min.", "r²SCAN finite-difference Γ-point phonons with their ground state, 3 runs (9 atoms, 968 k-points, spin-polarised): 4.8 to 5.7 min each on 16 vCPUs (AMD EPYC), summing to 16 min.", "Together these used 4.9 vCPU-hours."]}}